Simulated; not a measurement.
{"formula": "Sr2PdO3", "space_group": "Immm", "property": "surface energy and band edges", "of": {"face": "(0 0 1)", "termination": "O, with Sr at 0.17 Å beneath it as cut"}, "method": {"name": "r²SCAN on a slab, with HSE06 for the band edges that are marked so", "program": "dft", "known_error": "In our tests on ten faces, ionisation energies were on average 0.4 eV off in HSE06 and 0.8 in r²SCAN, and up to 1.1 and 1.7 too low (MgO), and seven faces' affinities 0.3 and 0.4 eV off on average, and up to 0.9 and 1.2; the surface energy is untested."}, "notes": ["The cut breaks 14.2 Sr–O (2.47 Å) bonds per nm², for the two new faces together.", "The slab is bare and stoichiometric. A learned potential (PET-OMat) chose its cut and starting positions, from which r²SCAN relaxed it, with its middle held. A reconstruction may have been missed."], "caution": "The crystal's structure or ground state is in some doubt; see the notes after the results.", "structure": {"cell": {"a": 3.533, "b": 4, "c": 12.797}, "sites": [["Sr", "4i", 0, 0, 0.353], ["Pd", "2a", 0, 0, 0], ["O", "2d", 0.5, 0, 0.5], ["O", "4i", 0, 0, 0.1602]], "relaxed_in": "r²SCAN", "starting_structure": "a measured one from the Crystallography Open Database", "slab": {"atoms": 18, "thickness_A": 19.2, "surface_cell": {"a": 3.53, "b": 4.0, "gamma": 90.0}}}, "values": {"surface_energy_J_per_m2": 0.73, "ionisation_energy_eV": 2.93, "electron_affinity_eV": 2.35, "ionisation_energy_hse06_eV": 3.87, "electron_affinity_hse06_eV": 1.83, "gap_at_face_eV": 0.58, "tensile_surface_stress_averaged_over_directions_N_per_m": 2.0, "outer_atoms_move_out_from_slab_middle_A": {"O": -0.01}}, "ground_state": {"method": "r²SCAN", "program": "dft", "energy_above_hull_meV_per_atom": 0, "magnetic_order": "none"}, "notes_on_the_results": {"notes": ["The remaining notes are on the crystal's structure and ground state.", "In our tests on compounds of Rh, Ir, Pd, Pt or Au with oxygen or a halogen, so narrow a gap in r²SCAN was typically 45 to 65% narrower than HSE06's, which may itself be too wide."]}, "run_times": {"this_property": ["The learned potential PET-OMat, first guess at the structure, which DFT may not use (6 atoms): 9 s on 4 vCPUs (AMD EPYC).", "The learned potential PET-OMat, screening and relaxations of candidate slabs, 3 runs (at most 128 atoms): from 33 s (1 face) to 2.1 min (12 faces) on 16 vCPUs, summing to 3.5 min.", "r²SCAN relaxation in a fixed cell (12 atoms, 42 k-points, cell with vacuum, 5 steps): 20 s on 4 vCPUs (AMD EPYC).", "r²SCAN relaxation in a fixed cell, 9 runs (cell with vacuum): from 11 s (18 atoms, 42 k-points, 4 steps) to 2.6 min (84 atoms, 24 k-points, 6 steps) on 16 vCPUs (AMD EPYC), summing to 10 min.", "r²SCAN single point, 8 runs: from 9 s (12 atoms, 20 k-points, cell with vacuum) to 38 s (30 atoms, 16 k-points, cell with vacuum) on 4 vCPUs (AMD EPYC), summing to 2.6 min.", "r²SCAN single point, 11 runs: from 16 s (6 atoms, 3,025 k-points) to 3.2 min (84 atoms, 48 k-points, cell with vacuum) on 16 vCPUs (AMD EPYC), summing to 14 min.", "r²SCAN single point with band energies, 3 runs (cell with vacuum): from 15 s (18 atoms, 56 k-points, bands at 44 k-points) to 4.2 min (84 atoms, 48 k-points, bands at 17 k-points) on 16 vCPUs (AMD EPYC), summing to 5.4 min.", "r²SCAN single point with band energies (6 atoms, 243 k-points, bands at 1 k-point): 7 s on 4 vCPUs (AMD EPYC).", "HSE06 single point with band energies (6 atoms, 243 k-points, bands at 3 k-points): 16 s on 16 vCPUs (AMD EPYC).", "HSE06 single point, 4 runs (cell with vacuum): from 32 s (12 atoms, 20 k-points) to 3.3 h (60 atoms, 6 k-points) on 16 vCPUs (AMD EPYC), summing to 3.9 h.", "Together these used 71 vCPU-hours.", "These runs were for 4 cuts of its faces together."]}}